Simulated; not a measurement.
{"formula": "Zr6C2NS3", "space_group": "C2/m", "property": "plasma frequency and Fermi velocity", "method": {"name": "r²SCAN", "program": "The DFT code and BoltzTraP2 26.3.1", "known_error": "In our tests on 28 metals, its plasma frequencies missed the measured ones by 13% in the median and were mostly too high, most of all in the magnets Fe and FeSn, at 1.7 and 2.6 times the measured."}, "notes": ["BoltzTraP2 interpolated the bands from 6931 irreducible k-points. The sums over the Fermi surface are at 300 K, without spin–orbit coupling. The plasma frequency is Drude's, unscreened. All electrons are taken to have one mean free path λ, which isn't calculated. Correlations that make electrons heavier are left out."], "values": {"plasma_frequency_eV": 3.99, "rms_fermi_velocity_1e5_m_per_s": 4.17, "resistivity_times_mean_free_path_1e-16_ohm_m2": 14.1, "lowest_plasma_frequency_eV": 1.41, "highest_plasma_frequency_eV": 4.83, "resistivity_times_mean_free_path_along_best_axis_1e-16_ohm_m2": 9.9, "resistivity_times_mean_free_path_along_worst_axis_1e-16_ohm_m2": 83.3}, "structure": {"cell": {"a": 5.964, "b": 10.332, "c": 6.344, "beta": 108.3}, "sites": [["Zr", "4i", 0.2694, 0, 0.8041], ["Zr", "8j", 0.2327, 0.1674, 0.1955], ["C", "4g", 0, 0.3335, 0], ["N", "2a", 0, 0, 0], ["S", "2d", 0, 0.5, 0.5], ["S", "4h", 0, 0.1676, 0.5]], "relaxed_in": "r²SCAN", "starting_structure": "a calculated one from the Alexandria database"}, "ground_state": {"method": "r²SCAN", "program": "dft", "energy_above_hull_meV_per_atom": 86, "magnetic_order": "none"}, "notes_on_the_results": {"notes": ["The plasma frequency is 4.83 eV along a, 4.73 along b and 1.41 normal to the ab plane, with a root mean square of 3.99. On their own k-mesh, these sums have 0.54 states per eV and atom at the Fermi level.", "The resistivity times λ is 9.90 × 10⁻¹⁶ Ω m² along a, 10.0 along b and 83.3 normal to the ab plane, with a harmonic mean of 14.1."]}, "run_times": {"this_property": ["r²SCAN single point with band energies, 14 runs (12 atoms, 240 k-points): from 11 s (bands at 129 k-points) to 44 s (bands at 1,387 k-points) on 16 vCPUs (AMD EPYC), summing to 6.6 min.", "BoltzTraP2, band interpolation and Boltzmann transport, 4 runs (12 atoms, 7 bands): from 6 s (336 irreducible k-points) to 37 s (2,543 irreducible k-points) on 4 vCPUs (AMD EPYC), summing to 57 s.", "BoltzTraP2, band interpolation and Boltzmann transport (12 atoms, 7 bands, 6,931 irreducible k-points): 2.2 min on 32 vCPUs (AMD EPYC).", "Together these used 3.0 vCPU-hours."]}}